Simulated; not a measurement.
{"formula": "PBr5", "space_group": "Pbcm", "property": "refractive index and optical absorption", "method": {"name": "r²SCAN+rVV10 by independent particles, moved to HSE06's gap, without excitons, local fields, phonons or spin–orbit coupling", "program": "dft", "known_error": "In our tests on 54 crystals with direct gaps over 1.2 eV, it missed the refractive index measured below the gap by 3% on average, while Abbe numbers were about a quarter too high, and absorption near the edge was often only half the measured."}, "notes": ["Local fields would lower the index and the absorption most for light polarised perpendicular to its layers. In our tests on four layered semiconductors, that index less the one within the layers was 0.2 to 0.6 too high, so a large birefringence may be half the real one, and a small one many times too small or of the wrong sign.", "The onsets share the error of HSE06's gap. In our tests on 150 semiconductors to which it gave 1 to 4 eV, HSE06 missed the measured gap by 0.3 eV on average, and was up to about 1 eV too narrow in ionic ones.", "The remaining notes are on the crystal's structure and ground state.", "The gap of a halide in r²SCAN+rVV10 is typically 25 to 35% too narrow, by our tests."], "caution": "Some of these results are doubtful; see the notes after them.", "values": {"refractive_index_at_long_wavelengths": 2.26, "electronic_permittivity": 5.13, "refractive_index_at_589_nm": 2.55, "refractive_index_at_589_nm_by_polarisation": {"along a": 2.59, "along b": 2.61, "along c": 2.45}, "birefringence_at_long_wavelengths": 0.088, "birefringence_at_589_nm": 0.157, "abbe_number": 4.1, "onset_of_direct_absorption_at_1_per_μm_eV": 2.89, "onset_above_band_gap_eV": 0.11, "onset_of_direct_absorption_at_10_per_μm_eV": 2.95, "direct_absorption_at_589_nm_per_μm": 0, "efficiency_of_an_ideal_solar_cell_0.5_μm_thick_by_direct_absorption_percent": 5.7}, "structure": {"cell": {"a": 5.62, "b": 17.193, "c": 8.104}, "sites": [["P", "4d", 0.0317, 0.1365, 0.25], ["Br", "4d", 0.1658, 0.7464, 0.25], ["Br", "4d", 0.2154, 0.5398, 0.25], ["Br", "4d", 0.3914, 0.9076, 0.25], ["Br", "8e", 0.2594, 0.1289, 0.0324]], "relaxed_in": "r²SCAN+rVV10", "starting_structure": "a measured one from the Crystallography Open Database"}, "ground_state": {"method": "r²SCAN+rVV10", "program": "dft", "energy_above_hull_meV_per_atom": 0, "magnetic_order": "none"}, "notes_on_the_results": {"notes": ["Every transition is moved up by 0.60 eV, which makes the least direct gap 2.87 eV, as in HSE06. The band gap in HSE06 is 2.78 eV, and without phonons nothing is absorbed between the two.", "The transition across r²SCAN+rVV10's least direct gap, at Γ, is weak: its Kane energy 2|p|²/m is 0.73 eV, as a mean over polarisations (0.00 along a, 0.00 along b and 2.2 along c). The first transition at that point whose mean Kane energy is 1 eV or more lies 0.12 eV higher. But absorption is strong just above that gap, so the transition across the least direct gap doesn't describe the edge.", "The polarisations' onsets lie close together: their spread, from where one reaches 1 per μm to where all do, is 0.04 eV.", "Up to 10 eV, the mean ε₂, smoothed, has 6 peaks, of which the lowest in energy and the most prominent are 14 at 3.2 eV, 7.3 at 5.0 eV, 2.9 at 6.9 eV and 4.4 at 8.8 eV.", "Sunlight (AM1.5G) offers 3.3 mA/cm² above the band gap of 2.78 eV, of which a film 500 nm thick on a mirror, with no reflection at its front, absorbs 2.5 by direct transitions. With only the radiative loss of a perfect absorber with that gap, a film's efficiency would be 5.7%.", "Spin–orbit coupling, which is left out, narrows the band gap by 0.06 eV, and may move the onsets by as much.", "The remaining notes are on the crystal's structure and ground state.", "Learned potentials relaxed some other structures of this formula and put them higher, and DFT didn't calculate them, so one may still be lower."]}, "run_times": {"this_property": ["HSE06 single point with band energies (24 atoms, 18 k-points, bands at 8 k-points): 45 s on 32 vCPUs (AMD EPYC).", "r²SCAN+rVV10 single point with independent-particle optics (24 atoms, 24 k-points, 135 empty bands): 11 min on 4 vCPUs (AMD EPYC).", "r²SCAN+rVV10 single point with independent-particle optics (24 atoms, 24 k-points, 1 k-point for the optics, 47 empty bands): 19 s on 16 vCPUs (AMD EPYC).", "Together these used 72 vCPU-minutes."]}}